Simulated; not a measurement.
{"step": "Mo(N(CH3)2)2(NH)* → Mo(N(CH3)2)(NH)* + N(CH3)2*", "face": "β-Mo₂N(001)", "about": "Part of a network of reactions for the thermal atomic layer deposition of Mo2N on itself. The slab was cut from the crystal at rev-vdW-DF2's lattice (a = 4.244, c = 7.987 Å), and is 10.3 Å thick, with its lowest 67% of atoms held and Mo and N outermost. In rev-vdW-DF2 it had the lowest surface energy of 12 endings with the film's own formula, of 8 low-index faces that aren't polar, each in its smallest cell. In rev-vdW-DF2's tests of this slab with Cl, CO and an adatom, a finer k-mesh than the energies' moved an energy of adsorption by up to 0.03 eV (1.3%), a wider cell (where the site was the same) by 0.01 eV (0.4%), and more held layers by 0.01 eV (0.6%), where the percentages are of those energies' mean size. In rev-vdW-DF2 3.5% of the bulk crystal's phonon modes are imaginary, down to 125i cm⁻¹, so it may distort, though this slab didn't. By that functional's static energies this ending would take up more N wherever the film is stable, so a lone fragment here binds to a face that would probably be partly covered. Vibrations are taken on a rigid slab, so by the reduced mass the stretch of a bond to one of its N, other than H's, can be a quarter or more too low. The film is taken to be this form of the crystal, though it may grow in another, or be amorphous.", "method": "Plane-wave PAW DFT in our DFT code. rev-vdW-DF2 made the structures and vibrations, from starts that learned potentials proposed, and r²SCAN+rVV10, optB88-vdW and RPBE are single points on those structures. optB88-vdW is close kin to rev-vdW-DF2, so their agreement shows little, and RPBE has no dispersion, so it binds large fragments too weakly. A star marks what is adsorbed. Each fragment is alone in its cell on a clean face, where a film that grows is crowded and rough. Energies are electronic, with no zero-point energy unless they say so. The slab is Mo72N36, with its lowest 72 atoms held, in a cell of 1.08 nm² by 30 Å, with a dipole correction. Its k-mesh is 2×2 shifted for structures and 3×3 shifted for energies, which are extrapolated from a Gaussian smearing of 0.2 eV. Each energy had a search for lower electronic states. rev-vdW-DF2's also tested for a magnet, and the other methods have spin only where it found one. Wavenumbers are with the slab held still, so by the reduced mass the stretch of a bond to one of its atoms is too low, by up to about half where that atom is much the lighter. Reactants and products are each at their lowest found, and apart, from runs that aren't among those timed here. Atoms count as bonded within 1.22 times the sum of their covalent radii plus 0.1 Å, and hollows of different stacking aren't told apart.", "search": "The learned potential PET-MAD began 18 scans and 40 guesses with the bonds half made, and refined the lowest, which it also tried at 24 other places. Another learned potential climbed from 32 copies of the lowest tops. DFT tried 4 of the lowest paths, and a lower one may exist. Moves between sites and conformers are taken to be faster than the step. One calculator jumped between all these structures, which is the likely cause of any warning on its trajectory's energy.", "known_errors": ["Against 15 barriers of small molecules on Ru, Rh, Ir and NiAl, derived from measurements (three are those of functionals that match molecular beams, one of them RPBE), the mean absolute error was 0.41 eV (46% of the mean size) in rev-vdW-DF2, 0.50 (55%) in r²SCAN+rVV10, 0.35 (39%) in optB88-vdW and 0.16 (18%) in RPBE. On average rev-vdW-DF2 put the 7 from the gas 0.56 eV (77%) too low, the 5 splittings on the surface 0.29 eV (31%) too low and the 3 recombinations 0.28 eV (22%) too high. In rev-vdW-DF2, 29 differences between them of over 0.2 eV (0.87 on average) were 58% off, and 86% had the right sign. So rev-vdW-DF2 missed our pass mark (0.2 eV and 25%, with differences under 50% off and 85% right in sign). RPBE met it. Trends between faces are barely tested. No measured case had a halogen, a precursor or a large ligand, or was on Mo or a silicide.", "In all 26 whole reactions that were checked against tabulated enthalpies (of metal halides, carbonyls and RuO₄), all four methods put the way from the gaseous precursor to the film too far uphill, by a mean 1.6 to 1.9 eV a molecule (47% to 57% of the mean size). Their spread doesn't show this error, and how it's shared among the steps is unknown.", "A random 162 steps were searched again on PET-MAD alone, about three times as hard and from another seed. In rev-vdW-DF2 its top was over 0.1 eV lower (about 14% of a typical barrier) in 24, and that much higher in 11. Only 10 of the lower ones were converged saddles that lead to the products, and those were at most 0.5 eV lower.", "As a test of the program alone, VASP made r²SCAN+rVV10 single points on the same structures for 1099 steps of smaller fragments without spin. Its barriers differed from our DFT code's by a mean 0.004 eV (0.6% of their mean size), and by at most 0.03."], "outcome": "On the lowest proposed path DFT couldn't converge this step's saddle, so the barrier is only an estimate, which may be too high or too low. The top is no stationary point: DFT relaxed it with its reacting coordinates held where PET-MAD's path was highest, and with springs on any other bond within the adsorbate that was about to part. ", "reaction_energy_eV": {"rev-vdW-DF2": 0.02, "r²SCAN+rVV10": 0.15, "optB88-vdW": 0.04, "RPBE": -0.14, "range": "0.29 eV, of values near zero (0.13 eV without RPBE)", "signs": "differ, but only by RPBE's"}, "in_rev-vdW-DF2": {"apart": {"Mo(N(CH3)2)2(NH)*": "Mo to 4 Mo and 1 N; N to 1 Mo (×2); N to 2 Mo", "Mo(N(CH3)2)(NH)*": "Mo to 4 Mo; N to 1 Mo (×2)", "N(CH3)2*": "N to 2 Mo"}, "at_the_top": {"bonds_to_the_slab_Å": {"Mo1–Mo(s)": [2.66, 2.67, 2.79, 2.79], "N6–Mo(s)": [2.17], "N15–Mo(s)": [2.24], "N20–Mo(s)": [2.05]}, "own_bonds_Å": {"C2–H5": 1.15, "C2–N6": 1.44, "N6–C7": 1.45, "Mo1–N15": 2.14, "C11–N15": 1.47, "N15–C16": 1.47, "Mo1–N20": 1.88}, "bader_charge_e": -0.95, "bader_charges_e": {"Mo1": 0.9, "C2": 0.34, "N6": -1.07, "C7": 0.31, "C11": 0.3, "N15": -1.1, "C16": 0.3, "N20": -1.18}, "work_function_eV": {"clean": 4.15, "with_it": 3.35}, "d_band_centre_of_the_bonded_atoms_when_clean_eV": -0.3, "largest_move_of_a_slab_atom_Å": 0.17, "wavenumbers_cm-1": "51i 98 103 115 139 146 160 183 190 231 236 258 270 291 294 301 311 371 407 429 438 482 499 517 641 717 899 910 1000 1004 1035 1059 1067 1096 1108 1113 1171 1191 1333 1349 1367 1386 1392 1399 1413 1422 1428 1434 1438 1452 2417 2693 2778 2818 2868 2873 2886 2902 2906 3048 3054 3125 3400"}}, "notes": ["Another path has a saddle in rev-vdW-DF2, at +0.67 eV from this top."], "run_times": ["a search for a fragment's poses with the learned potential PET-MAD (129 atoms): 1,363 s on 16 vCPUs (Intel Xeon).", "a search for a step's saddles with the learned potential PET-MAD (129 atoms): 2,158 s on 16 vCPUs (Intel Xeon).", "rev-vdW-DF2 search for a saddle and its ends in our DFT code, with the learned potential PET-MAD choosing the steps, 2 runs (129 atoms): 874 to 16,241 s each on 16 vCPUs (Intel Xeon).", "rev-vdW-DF2 relaxation of a slab in our DFT code (108 atoms): 56 s on 16 vCPUs (AMD EPYC).", "rev-vdW-DF2 single point on a slab in our DFT code, with a search for lower electronic states, 3 runs (108 to 129 atoms): 44 to 1,102 s each on 16 vCPUs (AMD EPYC, Intel Xeon).", "r²SCAN+rVV10 single point on a slab in our DFT code, with a search for lower electronic states, 2 runs (108 to 129 atoms): 206 to 378 s each on 16 vCPUs (AMD EPYC).", "optB88-vdW single point on a slab in our DFT code, with a search for lower electronic states, 2 runs (108 to 129 atoms): 99 to 107 s each on 16 vCPUs (AMD EPYC, Intel Xeon).", "RPBE single point on a slab in our DFT code, with a search for lower electronic states, 2 runs (108 to 129 atoms): 61 to 76 s each on 16 vCPUs (AMD EPYC).", "searches for saddles and their ends with a learned potential, and not DFT (129 atoms): 37 s on one shared H100.", "rev-vdW-DF2 force constants of an adsorbate by finite differences in our DFT code, 4 runs (129 atoms): 724 to 2,999 s each on 16 vCPUs (AMD EPYC, Intel Xeon)."]}